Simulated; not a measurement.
{"formula": "BaCaMnSe3", "space_group": "Cmcm", "property": "altermagnetism and spin splitting", "method": {"name": "r²SCAN+rVV10", "program": "dft", "known_error": "Its classing of a given order agreed with a second analysis for all 137 antiferromagnets in our tests, so it is as sure as the calculated order and structure."}, "notes": ["In the calculated order, spins are opposed in all of the Mn–Mn pairs at 4.28 Å and in none at 5.53 Å. The real crystal's pattern can be another.", "The remaining notes are on the crystal's structure and ground state.", "Without a U, the gap in r²SCAN+rVV10 of a compound with moments on an open d shell can be several times too narrow.", "r²SCAN+rVV10 can choose the wrong magnetic order, or give one to a crystal that really has none."], "structure": {"cell": {"a": 4.281, "b": 14.117, "c": 10.916}, "sites": [["Ba", "4c", 0, 0.2519, 0.25], ["Ca", "4a", 0, 0, 0], ["Mn", "4c", 0, 0.5313, 0.25], ["Se", "4c", 0, 0.9307, 0.25], ["Se", "8f", 0, 0.3635, 0.5675]], "relaxed_in": "r²SCAN+rVV10", "starting_structure": "a calculated one from the Open Quantum Materials Database"}, "values": {"is_altermagnet": false, "largest_spin_moment_within_a_sphere_μB": 4.14}, "ground_state": {"method": "r²SCAN+rVV10", "program": "dft", "energy_above_hull_meV_per_atom": 24, "magnetic_order": "antiferromagnetic"}, "notes_on_the_results": {"notes": ["It isn't an altermagnet, since a translation takes one spin's atoms to the other's, which makes the two spins' bands the same at every k-point. None of the orders that were searched is one."]}}